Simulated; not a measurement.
{"formula": "Co2FeGa", "space_group": "Fm-3m", "property": "relaxed structure and ground state", "method": {"name": "r²SCAN", "program": "VASP 6.6.1", "in_general": "The crystal is relaxed with density functional theory in VASP, a plane-wave PAW code, using r²SCAN, a meta-GGA functional, with spin. DFT starts from a learned potential's guess (PET-MAD or PET-OMat) where that lies near the starting structure, and from the starting structure too where the guess goes far. A few collinear magnetic orders are tried wherever a moment survives, and the relaxation keeps the starting symmetry unless such an order lowers it. All this is at 0 K, for perfectly ordered crystals, without zero-point energy, spin–orbit coupling, a Hubbard U or long-range dispersion forces. VASP gives the energies, forces and stresses, and our own optimiser moves the atoms and the cell, with the stress corrected for the finite cutoff.", "caveats": ["In our tests r²SCAN made most magnetic metals' net moments too large, a few by over half. A weak moment can be several times too large, and even a large one may not be real.", "r²SCAN puts the magnetic metals Cr, Fe and Co too low in energy beside many of their compounds, so one that has been made can seem unstable, most of all where that element is among its competing phases. In our tests, the formation energies of CoSb, Co₂P, Zr₂Co, HfCo₂, FeGe, FeSi and Cr₃Si lay about 0.1 to 0.2 eV per atom above measured ones, but those of Pt's alloys with Cr or Fe (CrPt₃, FePt, FePt₃ and Fe₃Pt) lay about as far below."]}, "notes": ["r²SCAN puts the magnetic metals Cr, Fe and Co too low in energy beside many of their compounds, so one that has been made can seem unstable, most of all where that element is among its competing phases. In our tests, the formation energies of CoSb, Co₂P, Zr₂Co, HfCo₂, FeGe, FeSi and Cr₃Si lay about 0.1 to 0.2 eV per atom above measured ones, but those of Pt's alloys with Cr or Fe (CrPt₃, FePt, FePt₃ and Fe₃Pt) lay about as far below.", "In our tests r²SCAN made most magnetic metals' net moments too large, a few by over half. A weak moment can be several times too large, and even a large one may not be real."], "structure": {"cell": {"a": 5.669}, "sites": [["Co", "8c", 0.25, 0.25, 0.25], ["Fe", "4a", 0, 0, 0], ["Ga", "4b", 0.5, 0.5, 0.5]], "relaxed_in": "r²SCAN", "starting_structure": "a measured one from the Crystallography Open Database", "before_relaxation": {"space_group": "Fm-3m", "cell": {"a": 5.737}, "sites": [["Co", "8c", 0.25, 0.25, 0.25], ["Fe", "4a", 0, 0, 0], ["Ga", "4b", 0.5, 0.5, 0.5]]}}, "values": {"volume_Å3_per_atom": 11.39, "density_g_per_cm3": 8.87, "formation_energy_eV_per_atom": -0.251, "cohesive_energy_eV_per_atom": 4.48, "band_gap_eV": 0.0, "magnetic_order": "ferromagnetic", "net_spin_moment_μB_per_formula_unit": 5.19, "largest_atomic_spin_moment_μB": 2.95}, "measured": ["Measured at an unlisted temperature: a = 5.737 Å (Buschow et al., Journal of Magnetism and Magnetic Materials 38, 1, 1983; COD 1524168). The relaxed volume is 3.5% smaller."], "notes_on_the_results": {"notes": ["Relaxed Co₂FeGa: space group Fm-3m, 4 atoms in the primitive cell, 11.39 Å³ per atom, 8.87 g/cm³", "Neighbours: Co has 4 Fe at 2.45 Å, 4 Ga at 2.45 Å and 6 Co at 2.83 Å. Fe has 8 Co at 2.45 Å and 6 Ga at 2.83 Å. Ga has 8 Co at 2.45 Å and 6 Fe at 2.83 Å.", "Formation energy: −0.251 eV per atom, from ferromagnetic fcc Co (space group Fm-3m, lower in r²SCAN than its usual form), ferromagnetic bcc Fe (space group Im-3m) and α-Ga (space group Cmce).", "Cohesive energy: 4.48 eV per atom, from free atoms. The elements' own are Co 4.70, Fe 4.66, Ga 2.84. These all leave out spin–orbit coupling, which usually lowers a free atom's energy more than a bound one's, and so would probably lower the crystal's cohesive energy by up to about 0.08 eV per atom.", "Magnetism: ferromagnetic, with a net moment of 5.19 μB per formula unit (μ₀M = 1.328 T). The moments within atomic spheres, whose radii are about 0.4 of each atom's shortest bond and so grow with it, are Co 1.34, Fe 2.95, Ga −0.06 μB.", "This is the lowest state found from nine collinear starts. On the structure relaxed from parallel spins, rougher runs with fewer k-points give the states these energies in meV per Co or Fe atom, by the share of pairs that are opposed: parallel, 0; 1/4 of Co–Fe at 2.45 Å and 1/3 of Co–Co at 2.83 Å, +140; 1/4 of Co–Fe at 2.45 Å and half of Co–Co at 2.83 Å, +155. With each relaxed and with the full k-points, the best other state of short period lies 148 meV per Co or Fe atom higher. An order that turns over less often, as with two layers up and two down, or unevenly, as with one spin in four, lies closer to parallel spins, at +127 meV per Co or Fe atom with the full k-points, but isn't counted as the best other state. The list leaves out further states, from +243 up.", "Band gap (r²SCAN): none, so it is a metal. The density of states at the Fermi level, averaged over about 0.1 eV, is 0.35 per eV per atom. Its spin polarisation is 4%, in favour of the majority spin. It isn't a half-metal: the minority spin has a gap of 0.66 eV, but the Fermi level lies 0.25 eV below it."]}, "run_times": {"this_calculation": ["VASP, r²SCAN single point, 9 runs (light settings): from 59 s (4 atoms, 5×5×5 k-mesh, spin-polarised) to 52 min (8 atoms, 256 k-points, spin-polarised) on 4 vCPUs (AMD EPYC), summing to 1.7 h.", "VASP, r²SCAN single point, 4 runs (spin-polarised): from 6.7 min (8 atoms, 500 k-points) to 2.1 h (16 atoms, 240 k-points) on 16 vCPUs, summing to 3.0 h.", "The learned potential PET-OMat, finite-difference Hessian to precondition DFT's relaxation, 7 runs: from 9 s (4 atoms) to 14 s (16 atoms) on 4 vCPUs (AMD EPYC), summing to 85 s.", "VASP, r²SCAN relaxation (4 atoms, 432 k-points, spin-polarised, 2 steps): 3.1 min on 4 vCPUs (AMD EPYC).", "VASP, r²SCAN relaxation, 5 runs (spin-polarised): from 4.3 min (4 atoms, 13×13×13 k-mesh, 2 steps) to 1.7 h (16 atoms, 108 k-points, 4 steps) on 16 vCPUs, summing to 3.2 h.", "VASP, r²SCAN relaxation (16 atoms, 240 k-points, spin-polarised, 2 steps): 1.7 h on 32 vCPUs (AMD EPYC).", "VASP, r²SCAN single point with band energies (4 atoms, 13×13×13 k-mesh, bands at 108 k-points, spin-polarised): 4.0 min on 16 vCPUs (AMD EPYC).", "Together these used 163 vCPU-hours."]}}